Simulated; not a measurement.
{"formula": "KCrUO6", "space_group": "P2_1/c", "property": "altermagnetism and spin splitting", "method": {"name": "r²SCAN+U (U = 1 eV on Cr and 1 eV on uranium)", "program": "dft", "known_error": "Its classing of a given order agreed with a second analysis for all 137 antiferromagnets in our tests, and r²SCAN overstated the largest splitting by 40% in the one metal that we set against photoemission (Yang et al., arXiv:2405.12575)."}, "notes": ["These values belong to the calculated collinear order, which may well not be the real one, and another order would have others.", "The remaining notes are on the crystal's structure and ground state.", "In our tests on oxides, the gap in r²SCAN with a U missed measured ones by 0.5 eV on average, and was about as often too wide as too narrow.", "With spin–orbit coupling a gap in r²SCAN+U is usually too narrow, so it needn't be nearer the real one than the gap without.", "r²SCAN+U can choose the wrong magnetic order, or give one to a crystal that really has none."], "caution": "Some of these results are doubtful; see the notes after them.", "values": {"is_altermagnet": true, "largest_spin_moment_within_a_sphere_μB": 0.8, "wave_type": "d", "mean_splitting_in_the_top_1_eV_of_filled_states_eV": 0.011, "mean_splitting_in_the_bottom_1_eV_of_empty_states_eV": 0.008, "largest_splitting_in_those_filled_states_eV": 0.063, "is_clearly_below_other_sorts_of_order": false, "best_other_order_less_best_altermagnet_meV_per_magnetic_atom": 0.0}, "structure": {"cell": {"a": 6.632, "b": 8.313, "c": 10.479, "beta": 103.58}, "sites": [["K", "4e", 0.037, 0.2235, 0.3438], ["Cr", "4e", 0.378, 0.642, 0.9478], ["U", "4e", 0.4852, 0.0207, 0.1776], ["O", "4e", 0.1403, 0.6295, 0.9461], ["O", "4e", 0.2117, 0.0667, 0.1292], ["O", "4e", 0.2412, 0.0251, 0.768], ["O", "4e", 0.4078, 0.709, 0.7876], ["O", "4e", 0.4543, 0.0624, 0.3968], ["O", "4e", 0.4658, 0.6587, 0.5074]], "relaxed_in": "r²SCAN+U (U = 1 eV on Cr and 1 eV on uranium)", "starting_structure": "a measured one from the Crystallography Open Database"}, "ground_state": {"method": "r²SCAN+U", "program": "dft", "energy_above_hull_meV_per_atom": 0, "magnetic_order": "antiferromagnetic"}, "notes_on_the_results": {"notes": ["In the calculated order, spins are parallel out to 2.92 Å, and opposed in all of the Cr–Cr pairs at 5.54 Å and in none at 5.87 Å. The real crystal's pattern can be another.", "It is an altermagnet, of d-wave type. No translation or inversion takes one spin's atoms to the other's, but a twofold screw rotation does. So the two spins' bands are split, with a sign that changes across two surfaces through Γ. Of the orders that were searched, the best that isn't an altermagnet lies within 0.5 meV per Cr of it, which is too close to rank. That compares the best order of each sort on the structure and k-points of the search's rougher runs, and so leaves out what each gains by relaxing. An order that alternates from cell to cell is no altermagnet. For each of the 7 distinct ways to double the cell, the one that is most like this order was also run, with no atom moved from this order's own relaxed structure. The lowest of those, which alternates across the (100) planes, lies within 0.5 meV per Cr of it, which is too close to rank. The energy that is given for the best other order counts the lowest of the doubled cells too.", "The splittings leave out spin–orbit coupling, and are between each band and the same band of the other spin at its k-point. A mean splitting is over a mesh of 251 k-points that is skewed to keep off the planes where symmetry allows no splitting. The largest splitting found in the top 1 eV of the filled states is 0.063 eV, between −0.85 and −0.79 eV from the valence top, at a point near k = (0.42, 0.25, 0.25). Bands are paired in order of energy, which understates a splitting where they cross. Here k is in the reciprocal axes of the conventional cell.", "The remaining notes are on the crystal's structure and ground state.", "The ground state's band edges weren't searched for again with spin–orbit coupling, so its gap with that may be too wide."]}, "run_times": {"this_property": ["r²SCAN+U single point with band energies (36 atoms, 72 k-points, bands at 125 k-points, spin-polarised): 7.3 min on 16 vCPUs (AMD EPYC).", "r²SCAN+U single point, 8 runs (spin-polarised): from 80 s (36 atoms, 48 k-points) to 7.0 min (72 atoms, 24 k-points) on 16 vCPUs (AMD EPYC), summing to 40 min.", "Together these used 13 vCPU-hours."]}}